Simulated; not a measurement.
{"formula": "Ag2InBSe4", "space_group": "I-4", "property": "relaxed structure and formation energy", "method": {"name": "r²SCAN", "program": "dft", "known_error": "On compounds other than oxides and halides in our tests, it missed measured formation enthalpies by 0.06 eV per atom and volumes by 1.6% on average. Its competing phases and elements may have used one too. Put on one zero, their energies agreed within 0.13 meV per atom in nine of ten, but about one magnetic run in fifty ended in another state."}, "notes": ["A learned potential took the relaxation's first steps, and DFT finished it. No distortion of lower symmetry was looked for, except any that an order of spins or orbitals brings, so the crystal may be unstable against one.", "The hull is built from a list of measured and predicted phases of these elements, in the same method. Most of those were relaxed by a learned potential and then loosely by DFT, which in a few left the potential's cell as it was.", "In our tests the cohesive energies of 22 transition metals missed by 0.4 eV per atom on average, and a compound carries its elements' errors in proportion.", "A label such as Ag1 counts that element's sites, in the structure's order.", "Our list of phases has no other structure of this formula, so none was compared.", "r²SCAN puts Cu's and Ag's filled d levels too high, so such a compound's gap is typically 0.6 to 1.1 eV too narrow, and can close."], "structure": {"cell": {"a": 5.929, "c": 10.691}, "sites": [["Ag", "2a", 0, 0, 0], ["Ag", "2c", 0, 0.5, 0.25], ["In", "2b", 0, 0, 0.5], ["B", "2d", 0, 0.5, 0.75], ["Se", "8g", 0.2073, 0.2938, 0.8573]], "relaxed_in": "r²SCAN", "before_relaxation": {"source": "a calculated one, made by putting other elements into a structure from the Materials Project or the Crystallography Open Database and relaxing it with the learned potential PET-OMat", "space_group": "I-4", "cell": {"a": 5.956, "c": 10.884}, "sites": [["Ag", "2a", 0, 0, 0], ["Ag", "2c", 0, 0.5, 0.25], ["In", "2b", 0, 0, 0.5], ["B", "2d", 0, 0.5, 0.75], ["Se", "8g", 0.2062, 0.2925, 0.8565]]}}, "values": {"formation_energy_eV_per_atom": -0.327, "energy_above_hull_meV_per_atom": 32, "cohesive_energy_eV_per_atom": 3.38, "band_gap_eV": 0.94, "gap_is_direct": false, "least_direct_gap_eV": 1.09, "density_g_per_cm3": 5.81, "volume_Å3_per_atom": 23.49, "magnetic_order": "none", "dimensions_of_bonding": 3, "is_polar": false, "nearest_neighbours_Å": {"B–Se": 2.08, "In–Se": 2.61, "Ag–Se": 2.62}, "neighbours": {"Ag1": "4 Se at 2.62 Å [AgSe₄ tetrahedron]", "Ag2": "4 Se at 2.71 Å [AgSe₄, with angles of 100 and 130°]", "In": "4 Se at 2.61 Å [InSe₄ tetrahedron]", "B": "4 Se at 2.08 Å", "Se": "1 B at 2.08 Å, 1 In at 2.61 Å and 2 Ag at 2.62 and 2.71 Å"}, "shortest_distances_of_other_pairs_Å": {"Ag–Ag": 3.99, "Ag–In": 3.99}, "lowest_mixture_of_other_formulas": [{"formula": "AgInSe2", "space_group": "I-42d", "share_of_atoms": 0.5, "formation_energy_eV_per_atom": -0.536, "structure_is_from": "the Materials Project"}, {"formula": "Ag8BSe6", "space_group": "Pmn2_1", "share_of_atoms": 0.234, "formation_energy_eV_per_atom": -0.145, "structure_is_by_analogy": true}, {"formula": "BSe2", "space_group": "P2_1/c", "share_of_atoms": 0.141, "formation_energy_eV_per_atom": -0.194, "structure_is_from": "the Materials Project"}, {"formula": "BSe", "space_group": "C2/m", "share_of_atoms": 0.125, "formation_energy_eV_per_atom": -0.238, "structure_is_from": "our own calculations"}], "energy_above_that_mixture_meV_per_atom": 32}, "notes_on_the_results": {"notes": ["Through its 4 Se, each Ag shares corners with 4 Ag (Ag–Se–Ag 97°), 4 In and 4 B. Through its 4 Se, In shares corners with 8 Ag and 4 B. Through its 4 Se, B shares corners with 8 Ag and 4 In.", "The formation energy is relative to fcc Ag, tetragonal In, α-rhombohedral B and trigonal Se.", "No moments survive from a start with parallel spins.", "The band gap is indirect, from a point near k = (0.55, 0, 0) to Γ. The least direct gap lies at Γ. Here k is in the reciprocal axes of the conventional cell."]}, "run_times": {"relaxation_and_ground_state": ["The learned potential PET-MAD, first guess at the structure, which DFT may not use (8 atoms): 7 s on 4 vCPUs (AMD EPYC).", "r²SCAN single point, 3 runs (8 atoms): from 11 s (4×4×4 k-mesh, spin-polarised) to 14 s (200 k-points) on 4 vCPUs (AMD EPYC), summing to 39 s.", "r²SCAN relaxation (8 atoms, 5×5×5 k-mesh, 4 steps): 13 s on 4 vCPUs (AMD EPYC).", "r²SCAN single point with band energies, 2 runs (8 atoms, 128 k-points): 7 s (bands at 13 k-points) and 19 s (bands at 97 k-points) on 4 vCPUs (AMD EPYC).", "Together these used 5.7 vCPU-minutes."]}}